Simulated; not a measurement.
{"material": "amorphous Fe₆₁B₂₀Hf₁₉", "nominal_atomic_percent": {"B": 20.0, "Fe": 61.0, "Hf": 19.0}, "how_its_cells_were_made": "The learned potential PET-OMat-S 1.0 cooled 4 melts of about 100 atoms (starting temperature 3600 to 4200 K) at 100 to 110 K/ps, with its pressure corrected to DFT's, to 45% of their starting temperature, and then to 300 K in a few ps. VASP, in r²SCAN at one k-point, with collinear spin from a ferromagnetic start, then relaxed each glass's atoms and volume at 0 K. So fast a quench leaves more disorder than a real glass has, and the composition may really crystallise or unmix.", "cell": "Number 4 of 4. One cell's values scatter about the glass's.", "atoms_in_the_cell": {"B": 20, "Fe": 61, "Hf": 19}, "structure": {"method": "A learned potential's quench, relaxed in r²SCAN by VASP.", "cubic_cell_side_angstrom": 10.689, "positions_angstrom": {"B": [[6.8, 3.11, 3.99], [7.17, 0.47, 0.77], [10.06, 8.86, 7.2], [1.03, 8.88, 7.69], [2.29, 8.01, 6.87], [3.44, 1.2, 7.65], [5.25, 3.52, 6.71], [4.04, 1.61, 9.42], [6.87, 6.7, 7.87], [0.04, 3.52, 5.53], [1.61, 9.85, 9.14], [6.63, 4.09, 1.08], [8.44, 5.81, 5.17], [1.26, 5.0, 8.31], [4.01, 6.44, 9.18], [9.07, 4.66, 9.25], [3.15, 10.19, 2.74], [5.02, 3.41, 4.72], [9.65, 9.46, 1.71], [0.06, 1.98, 8.51]], "Fe": [[8.69, 3.66, 5.23], [9.06, 0.81, 2.0], [2.51, 9.69, 0.56], [10.31, 3.97, 7.56], [0.28, 0.11, 7.66], [3.33, 5.75, 1.85], [6.69, 2.02, 1.94], [3.71, 2.31, 5.9], [4.7, 5.08, 10.67], [5.59, 2.91, 10.1], [10.48, 5.75, 5.36], [2.03, 1.16, 9.04], [10.46, 4.34, 3.46], [8.81, 7.93, 0.61], [2.31, 5.6, 10.08], [2.66, 8.11, 2.79], [8.93, 0.68, 8.59], [8.37, 6.76, 9.4], [7.65, 5.18, 3.37], [5.81, 7.28, 9.48], [10.28, 8.65, 9.28], [8.55, 3.1, 2.7], [10.66, 6.09, 9.55], [9.31, 9.82, 3.78], [4.59, 3.01, 1.68], [0.95, 9.94, 2.64], [2.38, 7.97, 9.04], [6.36, 2.14, 5.7], [7.16, 0.5, 6.95], [3.94, 7.71, 0.34], [1.38, 2.07, 6.61], [2.78, 6.12, 7.6], [8.63, 10.12, 10.59], [5.48, 4.48, 3.0], [1.06, 5.0, 1.34], [9.03, 7.82, 5.77], [4.9, 8.97, 2.45], [0.34, 3.6, 9.81], [5.48, 5.22, 7.99], [6.87, 6.89, 5.84], [0.11, 2.76, 1.68], [2.43, 0.57, 4.73], [2.59, 10.12, 7.03], [9.1, 10.26, 6.03], [6.4, 9.16, 0.08], [0.4, 6.87, 7.32], [1.24, 6.28, 3.33], [4.78, 10.65, 6.35], [7.05, 4.91, 9.85], [6.56, 4.68, 5.53], [4.11, 5.0, 5.84], [3.68, 9.18, 4.73], [8.54, 5.63, 7.26], [6.66, 0.78, 9.48], [1.69, 4.52, 6.21], [9.55, 1.86, 6.57], [5.33, 1.75, 7.83], [7.24, 9.86, 2.33], [7.88, 1.16, 4.24], [2.17, 1.28, 2.38], [2.48, 6.72, 5.26]], "Hf": [[9.16, 5.19, 1.01], [2.64, 3.68, 3.71], [3.34, 3.63, 8.28], [4.64, 0.51, 0.89], [6.45, 6.73, 1.34], [8.5, 2.49, 10.61], [2.56, 2.98, 0.39], [0.84, 7.72, 0.87], [9.29, 7.36, 3.23], [4.89, 6.8, 3.99], [10.65, 1.51, 4.16], [7.5, 3.23, 7.81], [0.79, 8.85, 5.16], [4.93, 1.05, 3.76], [0.29, 0.56, 0.08], [4.36, 9.92, 9.0], [6.73, 9.29, 4.9], [4.74, 7.79, 6.96], [7.67, 8.97, 8.11]]}}, "density": {"method": "The volume that VASP's r²SCAN gave after the learned potential's quench.", "known_error": "Against 31 measured amorphous metals it was 3% high on average, and its root-mean-square error in a change was 9%.", "g_per_cm3": 9.54}}